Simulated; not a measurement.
{"formula": "SrSnSi3O9", "space_group": "P-6c2", "property": "point defect", "of": {"defect": "Sb on Sn's site"}, "method": {"name": "HSE06 supercell at one k-point, with the atoms held where r²SCAN left them after a search in PBEsol, and corrected for its size", "program": "VASP 6.6.1, with our DFT code for the band gap and the permittivities, and pydefect 0.10.1 for the correction"}, "notes": ["Charges from +1 to −1 were calculated, in a supercell of 84 atoms whose images lie 9.9 Å apart. There, at one mean-value k-point, away from Γ, VASP relaxed ten defect structures with PBEsol, and then, with r²SCAN, the best at each charge that the defect held. A relaxation stops, often at its first step in the second functional, once it is predicted to gain under 4 meV more in the first or 8 meV in the second, and that gain is counted. One that runs out of steps may have up to 50 meV left. The size correction (after Kumagai and Oba) uses a static permittivity of 7.2 to 7.6 by axis.", "VASP then ran HSE06 on three of the defect's structures and on the perfect cell, with the atoms held. Those are the states that were stable in r²SCAN or might become so, and the hybrid hasn't tested any other charge. The valence-band top is the perfect cell's highest level, moved by r²SCAN's step from its k-point to the true top, and the gap of 5.7 eV is HSE06's by our DFT code. These values leave out spin–orbit coupling, which hardly changes the ground state's gap.", "Only the nearest neighbours are listed, so longer bonds may be left out.", "The remaining notes are on the crystal's structure and ground state.", "The gap in r²SCAN is typically 20 to 30% too narrow, by our tests."], "caution": "Some of these results are doubtful; see the notes after them.", "structure": {"cell": {"a": 6.614, "c": 9.902}, "sites": [["Sr", "2a", 0, 0, 0], ["Sn", "2c", "1/3", "2/3", 0], ["Si", "6k", 0.4379, 0.0497, 0.25], ["O", "6k", 0.4157, 0.2852, 0.25], ["O", "12l", 0.0873, 0.3969, 0.1135]], "relaxed_in": "r²SCAN", "starting_structure": "a guess, made by putting other elements into another crystal's structure, and relaxing or resizing it with learned potentials"}, "values": {"host_band_gap_eV": 5.73, "stable_charges": [1, -1], "transition_levels": [{"charges": "+1/-1", "above_valence_band_eV": 4.23, "below_conduction_band_eV": 1.5}]}, "ground_state": {"method": "r²SCAN", "program": "our DFT code", "energy_above_hull_meV_per_atom": 0, "magnetic_order": "none"}, "notes_on_the_results": {"notes": ["As the Fermi level rises through the gap, the defect's charge goes from +1 to −1. (+1/−1) lies 4.23 eV above the valence-band top and 1.50 eV below the conduction-band bottom. It takes more than one electron at once (negative U), and there the charge 0 lies 0.23 eV higher.", "Counting from the valence-band top, the study from r²SCAN's energies, in the same gap, has (+1/−1) at 4.23 eV.", "At a charge of +1, it has 6 O at 1.97 Å, where Sn had 6 O at 2.05 Å. At a charge of −1, it has 6 O at 2.23 to 2.28 Å, where Sn had 6 O at 2.05 Å.", "HSE06 often makes so wide a gap too narrow, by a few tenths of an eV or, in the widest, by over 2 eV, so levels may lie further from one edge or both than is given, and one just inside the true gap may be missed."], "on_the_method": {"known_error": "Twenty donors' levels were 0.13 eV from measured ones on average, but the eight deeper than 0.1 eV were 0.3 off and the worst 1.2."}}, "run_times": {"this_property": ["Our DFT code, r²SCAN single point (28 atoms, 48 k-points): 28 s on 4 vCPUs (Intel Xeon).", "Our DFT code, HSE06 single point with band energies (28 atoms, 18 k-points, bands at 1 k-point): 35 s on 16 vCPUs (AMD EPYC).", "Our DFT code, r²SCAN single point with band energies (28 atoms, 75 k-points, bands at 4 k-points): 21 s on 4 vCPUs (Intel Xeon).", "Our DFT code, r²SCAN DFPT Γ-point phonons, permittivity and Born charges with their ground state (28 atoms, 48 k-points, further k-points of its own for the field's response): 81 s on 16 vCPUs (AMD EPYC).", "pydefect, finite-size charge corrections, 11 runs: 2 to 3 s each on 4 vCPUs (AMD EPYC), summing to 28 s.", "Its runs, timed or not, include those on the perfect crystal, and the semilocal search for the defect's structures."]}}